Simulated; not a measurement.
{"series": "Core levels after adsorption of AlMe2Cl on fluorinated crystalline oxides", "what_changes": "the oxide", "about": "These values are gathered from the members' own records, and the series may have further members that aren't given here. A pair of members is compared in the methods that have both. The methods disagree on it if two put it in opposite orders, each by more than any stated margin, and it's otherwise too close to tell if one is within that margin. Signs are counted likewise. A percentage is null where the mean size is within the margin. Agreement between methods doesn't show that they're right.", "quantities": [{"quantity": "Al 2p3/2 binding energy from the clean face's vacuum level, in eV", "methods_and_checks": ["Plane-wave PAW DFT in VASP 6.6.1, as the difference of total energies with and without a core hole, corrected on a surface for the hole's periodic images. Each functional takes the same structure, which r²SCAN+rVV10 in our DFT code relaxed, mostly from a learned potential's proposal. Each element's binding energies are tied to one measured line, so the functionals' agreement on their size shows little, and it's their changes between members that test them. The runs have a frozen core, and on our test molecules r²SCAN's 2p shifts of Al, Si, P and S were on average 6 to 7% larger than all-electron PySCF's, by up to 0.6 eV, and some metals' were off by as large a share or more. A small shift whose initial- and final-state parts nearly cancel can be off by a larger one. A member with unlike atoms of an element gives the sort that its note names. Unless the quantity names an element, that atom can be of another element from one member to the next, as the one that binds comes first. Outside metals each face has its own zero, its vacuum level, so a change of binding energy between faces includes that of their potentials, and spectra wouldn't show it as it stands. Members can differ in their site and coverage, and their own records have the known errors."], "members": [{"member": "α-cristobalite SiO₂(101) with 4.9 F per nm²", "note": "2p3/2 of Al in AlMe2Cl, bonded to 2 C and Cl, and to F of the surface; its sort is unchecked against measurements", "r²SCAN": 79.68, "HSE06": 79.65, "PBEsol": 79.53}, {"member": "fluorinated monoclinic HfO₂(-111), with 18.3 F per nm²", "note": "2p3/2 of Al in AlMe2Cl, bonded to 2 C and Cl, and to F of the surface; its sort is unchecked against measurements", "r²SCAN": 79.7, "HSE06": 79.71, "PBEsol": 79.56}], "agreement": {"margin": 0.1, "all methods": {"on_each_member's_sign": {"agree": 2, "disagree": 0}, "on_each_pair's_order": {"agree": 0, "disagree": 0, "too_close_to_tell": 1}}, "HSE06 against r²SCAN": {"on_each_member's_sign": {"agree": 2, "disagree": 0}, "on_each_pair's_order": {"agree": 0, "disagree": 0, "too_close_to_tell": 1}, "mean_difference": -0.01, "mean_absolute_difference_as_percent_of_the_mean_size": 0.0, "mean_absolute_difference_in_changes_between_members_as_percent_of_their_mean_size": null}, "PBEsol against r²SCAN": {"on_each_member's_sign": {"agree": 2, "disagree": 0}, "on_each_pair's_order": {"agree": 0, "disagree": 0, "too_close_to_tell": 1}, "mean_difference": -0.145, "mean_absolute_difference_as_percent_of_the_mean_size": 0.2, "mean_absolute_difference_in_changes_between_members_as_percent_of_their_mean_size": null}}}, {"quantity": "shift from free AlMe2Cl's Al bonded to 2 C and Cl, in eV", "methods_and_checks": ["Plane-wave PAW DFT in VASP 6.6.1, as the difference of total energies with and without a core hole, corrected on a surface for the hole's periodic images. Each functional takes the same structure, which r²SCAN+rVV10 in our DFT code relaxed, mostly from a learned potential's proposal. Each element's binding energies are tied to one measured line, so the functionals' agreement on their size shows little, and it's their changes between members that test them. The runs have a frozen core, and on our test molecules r²SCAN's 2p shifts of Al, Si, P and S were on average 6 to 7% larger than all-electron PySCF's, by up to 0.6 eV, and some metals' were off by as large a share or more. A small shift whose initial- and final-state parts nearly cancel can be off by a larger one. A member with unlike atoms of an element gives the sort that its note names. Unless the quantity names an element, that atom can be of another element from one member to the next, as the one that binds comes first. Outside metals each face has its own zero, its vacuum level, so a change of binding energy between faces includes that of their potentials, and spectra wouldn't show it as it stands. Members can differ in their site and coverage, and their own records have the known errors."], "members": [{"member": "α-cristobalite SiO₂(101) with 4.9 F per nm²", "note": "2p3/2 of Al in AlMe2Cl, bonded to 2 C and Cl, and to F of the surface; counted from free AlMe2Cl's Al bonded to 2 C and Cl; its sort is unchecked against measurements", "r²SCAN": -0.77, "HSE06": -0.78, "PBEsol": -0.83}, {"member": "fluorinated monoclinic HfO₂(-111), with 18.3 F per nm²", "note": "2p3/2 of Al in AlMe2Cl, bonded to 2 C and Cl, and to F of the surface; counted from free AlMe2Cl's Al bonded to 2 C and Cl; its sort is unchecked against measurements", "r²SCAN": -0.75, "HSE06": -0.72, "PBEsol": -0.81}], "agreement": {"margin": 0.1, "all methods": {"on_each_member's_sign": {"agree": 2, "disagree": 0}, "on_each_pair's_order": {"agree": 0, "disagree": 0, "too_close_to_tell": 1}}, "HSE06 against r²SCAN": {"on_each_member's_sign": {"agree": 2, "disagree": 0}, "on_each_pair's_order": {"agree": 0, "disagree": 0, "too_close_to_tell": 1}, "mean_difference": 0.01, "mean_absolute_difference_as_percent_of_the_mean_size": 2.6, "mean_absolute_difference_in_changes_between_members_as_percent_of_their_mean_size": null}, "PBEsol against r²SCAN": {"on_each_member's_sign": {"agree": 2, "disagree": 0}, "on_each_pair's_order": {"agree": 0, "disagree": 0, "too_close_to_tell": 1}, "mean_difference": -0.06, "mean_absolute_difference_as_percent_of_the_mean_size": 7.9, "mean_absolute_difference_in_changes_between_members_as_percent_of_their_mean_size": null}}}, {"quantity": "Cl 2p3/2 binding energy from the clean face's vacuum level, in eV", "methods_and_checks": ["Plane-wave PAW DFT in VASP 6.6.1, as the difference of total energies with and without a core hole, corrected on a surface for the hole's periodic images. Each functional takes the same structure, which r²SCAN+rVV10 in our DFT code relaxed, mostly from a learned potential's proposal. Each element's binding energies are tied to one measured line, so the functionals' agreement on their size shows little, and it's their changes between members that test them. The runs have a frozen core, and on our test molecules r²SCAN's 2p shifts of Al, Si, P and S were on average 6 to 7% larger than all-electron PySCF's, by up to 0.6 eV, and some metals' were off by as large a share or more. A small shift whose initial- and final-state parts nearly cancel can be off by a larger one. A member with unlike atoms of an element gives the sort that its note names. Unless the quantity names an element, that atom can be of another element from one member to the next, as the one that binds comes first. Outside metals each face has its own zero, its vacuum level, so a change of binding energy between faces includes that of their potentials, and spectra wouldn't show it as it stands. Members can differ in their site and coverage, and their own records have the known errors."], "members": [{"member": "α-cristobalite SiO₂(101) with 4.9 F per nm²", "note": "2p3/2 of Cl in AlMe2Cl, bonded to Al; its sort is unchecked against measurements", "r²SCAN": 204.6, "HSE06": 204.57, "PBEsol": 204.56}, {"member": "fluorinated monoclinic HfO₂(-111), with 18.3 F per nm²", "note": "2p3/2 of Cl in AlMe2Cl, bonded to Al, and to Hf of the surface; its sort is unchecked against measurements", "r²SCAN": 205.27, "HSE06": 205.31, "PBEsol": 205.21}], "agreement": {"margin": 0.1, "all methods": {"on_each_member's_sign": {"agree": 2, "disagree": 0}, "on_each_pair's_order": {"agree": 1, "disagree": 0}}, "HSE06 against r²SCAN": {"on_each_member's_sign": {"agree": 2, "disagree": 0}, "on_each_pair's_order": {"agree": 1, "disagree": 0}, "mean_difference": 0.005, "mean_absolute_difference_as_percent_of_the_mean_size": 0.0, "mean_absolute_difference_in_changes_between_members_as_percent_of_their_mean_size": 10.4}, "PBEsol against r²SCAN": {"on_each_member's_sign": {"agree": 2, "disagree": 0}, "on_each_pair's_order": {"agree": 1, "disagree": 0}, "mean_difference": -0.05, "mean_absolute_difference_as_percent_of_the_mean_size": 0.0, "mean_absolute_difference_in_changes_between_members_as_percent_of_their_mean_size": 3.0}}}, {"quantity": "shift from free AlMe2Cl's Cl bonded to Al, in eV", "methods_and_checks": ["Plane-wave PAW DFT in VASP 6.6.1, as the difference of total energies with and without a core hole, corrected on a surface for the hole's periodic images. Each functional takes the same structure, which r²SCAN+rVV10 in our DFT code relaxed, mostly from a learned potential's proposal. Each element's binding energies are tied to one measured line, so the functionals' agreement on their size shows little, and it's their changes between members that test them. The runs have a frozen core, and on our test molecules r²SCAN's 2p shifts of Al, Si, P and S were on average 6 to 7% larger than all-electron PySCF's, by up to 0.6 eV, and some metals' were off by as large a share or more. A small shift whose initial- and final-state parts nearly cancel can be off by a larger one. A member with unlike atoms of an element gives the sort that its note names. Unless the quantity names an element, that atom can be of another element from one member to the next, as the one that binds comes first. Outside metals each face has its own zero, its vacuum level, so a change of binding energy between faces includes that of their potentials, and spectra wouldn't show it as it stands. Members can differ in their site and coverage, and their own records have the known errors."], "members": [{"member": "α-cristobalite SiO₂(101) with 4.9 F per nm²", "note": "2p3/2 of Cl in AlMe2Cl, bonded to Al; counted from free AlMe2Cl's Cl bonded to Al; its sort is unchecked against measurements", "r²SCAN": -0.75, "HSE06": -0.76, "PBEsol": -0.81}, {"member": "fluorinated monoclinic HfO₂(-111), with 18.3 F per nm²", "note": "2p3/2 of Cl in AlMe2Cl, bonded to Al, and to Hf of the surface; counted from free AlMe2Cl's Cl bonded to Al; its sort is unchecked against measurements", "r²SCAN": -0.08, "HSE06": -0.02, "PBEsol": -0.16}], "agreement": {"margin": 0.1, "all methods": {"on_each_member's_sign": {"agree": 1, "disagree": 0, "too_close_to_tell": 1}, "on_each_pair's_order": {"agree": 1, "disagree": 0}}, "HSE06 against r²SCAN": {"on_each_member's_sign": {"agree": 1, "disagree": 0, "too_close_to_tell": 1}, "on_each_pair's_order": {"agree": 1, "disagree": 0}, "mean_difference": 0.025, "mean_absolute_difference_as_percent_of_the_mean_size": 8.4, "mean_absolute_difference_in_changes_between_members_as_percent_of_their_mean_size": 10.4}, "PBEsol against r²SCAN": {"on_each_member's_sign": {"agree": 1, "disagree": 0, "too_close_to_tell": 1}, "on_each_pair's_order": {"agree": 1, "disagree": 0}, "mean_difference": -0.07, "mean_absolute_difference_as_percent_of_the_mean_size": 16.9, "mean_absolute_difference_in_changes_between_members_as_percent_of_their_mean_size": 3.0}}}, {"quantity": "C 1s binding energy from the clean face's vacuum level, in eV", "methods_and_checks": ["Plane-wave PAW DFT in VASP 6.6.1, as the difference of total energies with and without a core hole, corrected on a surface for the hole's periodic images. Each functional takes the same structure, which r²SCAN+rVV10 in our DFT code relaxed, mostly from a learned potential's proposal. Each element's binding energies are tied to one measured line, so the functionals' agreement on their size shows little, and it's their changes between members that test them. The runs have a frozen core, and on our test molecules r²SCAN's 2p shifts of Al, Si, P and S were on average 6 to 7% larger than all-electron PySCF's, by up to 0.6 eV, and some metals' were off by as large a share or more. A small shift whose initial- and final-state parts nearly cancel can be off by a larger one. A member with unlike atoms of an element gives the sort that its note names. Unless the quantity names an element, that atom can be of another element from one member to the next, as the one that binds comes first. Outside metals each face has its own zero, its vacuum level, so a change of binding energy between faces includes that of their potentials, and spectra wouldn't show it as it stands. Members can differ in their site and coverage, and their own records have the known errors."], "members": [{"member": "α-cristobalite SiO₂(101) with 4.9 F per nm²", "note": "1s of C in AlMe2Cl, bonded to 3 H and Al; its sort is unchecked against measurements", "r²SCAN": 289.09, "HSE06": 289.13, "PBEsol": 289.16}, {"member": "fluorinated monoclinic HfO₂(-111), with 18.3 F per nm²", "note": "1s of C in AlMe2Cl, bonded to 3 H and Al; its sort is unchecked against measurements", "r²SCAN": 288.84, "HSE06": 288.9, "PBEsol": 288.92}], "agreement": {"margin": 0.1, "all methods": {"on_each_member's_sign": {"agree": 2, "disagree": 0}, "on_each_pair's_order": {"agree": 1, "disagree": 0}}, "HSE06 against r²SCAN": {"on_each_member's_sign": {"agree": 2, "disagree": 0}, "on_each_pair's_order": {"agree": 1, "disagree": 0}, "mean_difference": 0.05, "mean_absolute_difference_as_percent_of_the_mean_size": 0.0, "mean_absolute_difference_in_changes_between_members_as_percent_of_their_mean_size": 8.0}, "PBEsol against r²SCAN": {"on_each_member's_sign": {"agree": 2, "disagree": 0}, "on_each_pair's_order": {"agree": 1, "disagree": 0}, "mean_difference": 0.075, "mean_absolute_difference_as_percent_of_the_mean_size": 0.0, "mean_absolute_difference_in_changes_between_members_as_percent_of_their_mean_size": 4.0}}}, {"quantity": "shift from free AlMe2Cl's C bonded to 3 H and Al, in eV", "methods_and_checks": ["Plane-wave PAW DFT in VASP 6.6.1, as the difference of total energies with and without a core hole, corrected on a surface for the hole's periodic images. Each functional takes the same structure, which r²SCAN+rVV10 in our DFT code relaxed, mostly from a learned potential's proposal. Each element's binding energies are tied to one measured line, so the functionals' agreement on their size shows little, and it's their changes between members that test them. The runs have a frozen core, and on our test molecules r²SCAN's 2p shifts of Al, Si, P and S were on average 6 to 7% larger than all-electron PySCF's, by up to 0.6 eV, and some metals' were off by as large a share or more. A small shift whose initial- and final-state parts nearly cancel can be off by a larger one. A member with unlike atoms of an element gives the sort that its note names. Unless the quantity names an element, that atom can be of another element from one member to the next, as the one that binds comes first. Outside metals each face has its own zero, its vacuum level, so a change of binding energy between faces includes that of their potentials, and spectra wouldn't show it as it stands. Members can differ in their site and coverage, and their own records have the known errors."], "members": [{"member": "α-cristobalite SiO₂(101) with 4.9 F per nm²", "note": "1s of C in AlMe2Cl, bonded to 3 H and Al; counted from free AlMe2Cl's C bonded to 3 H and Al; its sort is unchecked against measurements", "r²SCAN": -0.82, "HSE06": -0.81, "PBEsol": -0.84}, {"member": "fluorinated monoclinic HfO₂(-111), with 18.3 F per nm²", "note": "1s of C in AlMe2Cl, bonded to 3 H and Al; counted from free AlMe2Cl's C bonded to 3 H and Al; its sort is unchecked against measurements", "r²SCAN": -1.07, "HSE06": -1.04, "PBEsol": -1.08}], "agreement": {"margin": 0.1, "all methods": {"on_each_member's_sign": {"agree": 2, "disagree": 0}, "on_each_pair's_order": {"agree": 1, "disagree": 0}}, "HSE06 against r²SCAN": {"on_each_member's_sign": {"agree": 2, "disagree": 0}, "on_each_pair's_order": {"agree": 1, "disagree": 0}, "mean_difference": 0.02, "mean_absolute_difference_as_percent_of_the_mean_size": 2.1, "mean_absolute_difference_in_changes_between_members_as_percent_of_their_mean_size": 8.0}, "PBEsol against r²SCAN": {"on_each_member's_sign": {"agree": 2, "disagree": 0}, "on_each_pair's_order": {"agree": 1, "disagree": 0}, "mean_difference": -0.015, "mean_absolute_difference_as_percent_of_the_mean_size": 1.6, "mean_absolute_difference_in_changes_between_members_as_percent_of_their_mean_size": 4.0}}}]}